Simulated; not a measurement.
{"formula": "Mo9O26", "space_group": "P2/c", "property": "magnetic ground state among collinear orders", "method": {"name": "r²SCAN+U (U = 2.7 eV on Mo)", "program": "dft", "known_error": "On oxides and halides with a U in our tests, it told rightly whether a magnet has a net moment or is an antiferromagnet in 158 of 184, missed measured ordered moments by 0.3 μB on average, and gave an order to 10 of 11 that really have none. Its competing phases and elements may have used any of our builds. Put on one zero, their energies agreed within 0.13 meV per atom in nine of ten, but about one magnetic run in fifty ended in another state."}, "notes": ["The moments are spins alone, and a site's is that within a sphere whose radius is about 0.4 of its atom's shortest bond.", "A label such as Mo1 counts that element's sites, in the structure's order."], "caution": "Some of these results are doubtful; see the notes after them.", "structure": {"cell": {"a": 14.616, "b": 4.058, "c": 16.973, "beta": 95.32}, "sites": [["Mo", "2e", 0, 0.0827, 0.25], ["Mo", "4g", 0.1108, 0.0818, 0.9555], ["Mo", "4g", 0.221, 0.0858, 0.6613], ["Mo", "4g", 0.3345, 0.0872, 0.3671], ["Mo", "4g", 0.4526, 0.0916, 0.5819], ["O", "2a", 0, 0, 0], ["O", "2e", 0, 0.5007, 0.25], ["O", "4g", 0.0598, -0.0028, 0.3539], ["O", "4g", 0.1149, 0.011, 0.7059], ["O", "4g", 0.1146, 0.5007, 0.9578], ["O", "4g", 0.1728, 0.0096, 0.561], ["O", "4g", 0.2282, 0.4945, 0.164], ["O", "4g", 0.234, 0.004, 0.4181], ["O", "4g", 0.2877, 0.0132, 0.2674], ["O", "4g", 0.3396, 0.4925, 0.8711], ["O", "4g", 0.347, 0.0106, 0.623], ["O", "4g", 0.4208, 0.0024, 0.4705], ["O", "4g", 0.4538, 0.4876, 0.0777], ["O", "4g", 0.4604, 0.0111, 0.8359]], "relaxed_in": "r²SCAN+U (U = 2.7 eV on Mo)", "starting_structure": "a calculated one from the Materials Project"}, "values": {"magnetic_order": "ferrimagnetic", "kind_of_order_is_decided_in_this_method": false, "net_moment_μB_per_formula_unit": 0.0, "site_moments_μB": {"Mo1": 0.2, "Mo2": -0.1, "O1": 0.05, "O2": -0.03, "O6": 0.03}, "list_of_orders": [{"order": "spins opposed in none of the Mo1–Mo1 pairs at 4.06 Å and all at 14.62 Å", "energy_meV_per_magnetic_atom": -0.1}, {"order": "spins opposed in all of the Mo1–Mo1 pairs at 4.06 Å and all at 14.62 Å", "energy_meV_per_magnetic_atom": 0.0}, {"order": "parallel spins on Mo1 with Mo2 opposed", "energy_meV_per_magnetic_atom": 0}, {"order": "spins opposed in all of the Mo1–Mo1 pairs at 4.06 Å and none at 14.62 Å", "energy_meV_per_magnetic_atom": 0.0}]}, "ground_state": {"method": "r²SCAN+U", "program": "dft", "energy_above_hull_meV_per_atom": 0}, "notes_on_the_results": {"notes": ["By their coarse meshes of k-points, the list's energies can be several meV off.", "In r²SCAN the crystal comes out with no moments instead.", "The magnetic order is undecided, since the lowest states are too close to rank with confidence. The values are for one of them. Spins are opposed in all of the Mo1–Mo2 pairs at 3.77 Å and in none of the Mo1–Mo1 pairs at 4.06 Å. The pairs that O bridges at over 140° are Mo–O–Mo at 3.76 Å (177 to 180°), 2/3 opposed.", "This is the lowest state found from 13 collinear starts. The list's distances and energies, per magnetic atom, are from rougher runs with fewer k-points, on the structure relaxed from parallel spins. With the full k-points, and relaxed only where that promised a gain, the best other state whose large spins aren't parallel lies 0.1 meV per magnetic atom higher. In the rougher runs, an opposed order at 0.0 meV per magnetic atom has a gap in r²SCAN+U that is 0.08 eV wider than parallel spins'. The list leaves out further states, from +18.0 up. The atoms that count as magnetic here are 1/3 of the Mo.", "The electrons with a U may settle in several states, and this is the lowest that a search found in this cell.", "Where a spin is spread over several atoms, as here, the gap in r²SCAN+U was mostly from a tenth to nearly all of HSE06's in our tests."]}}